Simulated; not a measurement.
{"formula": "SrMnOS", "space_group": "Pnma", "property": "relaxed structure and formation energy", "method": {"name": "r²SCAN", "program": "dft", "known_error": "On compounds other than oxides and halides in our tests, it missed measured formation enthalpies by 0.06 eV per atom and volumes by 1.6% on average. Its competing phases and elements may have used any of our builds. Put on one zero, their energies agreed within 0.13 meV per atom in nine of ten, but about one magnetic run in fifty ended in another state."}, "notes": ["A learned potential took the relaxation's first steps, and DFT finished it. No distortion of lower symmetry was looked for, except any that an order of spins or orbitals brings, so the crystal may be unstable against one.", "The hull is built from a list of measured and predicted phases of these elements, in the same method. Most of those were relaxed by a learned potential and then loosely by DFT, which in a few left the potential's cell as it was.", "In our tests the cohesive energies of 22 transition metals missed by 0.4 eV per atom on average, and a compound carries its elements' errors in proportion.", "Our list of phases has no other structure of this formula, so none was compared.", "Its gap is called direct or indirect in the zone of the magnetic cell, which is twice as large as the crystal's primitive cell and folds its bands.", "r²SCAN can choose the wrong magnetic order, or give one to a crystal that really has none."], "caution": "Some of these results are doubtful; see the notes after them.", "structure": {"cell": {"a": 6.007, "b": 3.962, "c": 13.535}, "sites": [["Sr", "4c", 0.2513, 0.25, 0.0924], ["Mn", "4c", 0.3284, 0.25, 0.8132], ["O", "4c", 0.1601, 0.25, 0.6896], ["S", "4c", 0.2548, 0.25, 0.4156]], "relaxed_in": "r²SCAN", "before_relaxation": {"source": "a calculated one from the Open Quantum Materials Database", "space_group": "Pnma", "cell": {"a": 6.046, "b": 3.975, "c": 13.852}, "sites": [["Sr", "4c", 0.248, 0.25, 0.0903], ["Mn", "4c", 0.3339, 0.25, 0.8138], ["O", "4c", 0.1742, 0.25, 0.6869], ["S", "4c", 0.2534, 0.25, 0.4181]]}}, "values": {"formation_energy_eV_per_atom": -2.184, "energy_above_hull_meV_per_atom": 4, "cohesive_energy_eV_per_atom": 4.89, "band_gap_eV": 2.55, "gap_is_direct": false, "least_direct_gap_eV": 2.66, "density_g_per_cm3": 3.93, "volume_Å3_per_atom": 20.13, "magnetic_order": "antiferromagnetic", "kind_of_order_is_decided_in_this_method": true, "net_moment_μB_per_formula_unit": 0.0, "dimensions_of_bonding": 3, "is_polar": false, "nearest_neighbours_Å": {"Mn–O": 1.96, "Sr–O": 2.44, "Mn–S": 2.47}, "neighbours": {"Sr": "2 O at 2.44 Å (109° apart) and 4 S (1 at 2.98, 1 at 3.03 and 2 at 3.11 Å) [SrO₂S₄ octahedron, angles 79 to 109°]", "Mn": "2 O at 1.96 and 1.99 Å (120° apart) and 2 S at 2.47 Å [MnO₂S₂ tetrahedron, angles 102 to 120°]", "O": "2 Mn at 1.96 and 1.99 Å (122° apart) and 2 Sr at 2.44 Å", "S": "2 Mn at 2.47 Å (107° apart) and 4 Sr (1 at 2.98, 1 at 3.03 and 2 at 3.11 Å)"}, "shortest_distances_of_other_pairs_Å": {"Sr–Mn": 3.45, "Mn–Mn": 3.46, "Sr–Sr": 3.96}, "lowest_mixture_of_other_formulas": [{"formula": "SrS", "space_group": "Fm-3m", "share_of_atoms": 0.5, "formation_energy_eV_per_atom": -2.464, "structure_is_from": "the Materials Project"}, {"formula": "MnO", "space_group": "I-4m2", "share_of_atoms": 0.5, "formation_energy_eV_per_atom": -1.911, "structure_is_from": "our own calculations"}], "energy_above_that_mixture_meV_per_atom": 4}, "notes_on_the_results": {"notes": ["Through its 2 O and 4 S, Sr shares edges with 6 Sr and 3 Mn, and corners with 2 Sr (Sr–S–Sr 176°) and 6 Mn. Through its 2 O and 2 S, Mn shares edges with 3 Sr, and corners with 6 Sr and 4 Mn (Mn–O/S–Mn 107 to 122°).", "The formation energy is relative to fcc Sr (ferromagnetic in r²SCAN, unlike the real metal; the moments lower that metal by about 8 meV per Sr atom), antiferromagnetic δ-Mn (lower in r²SCAN than its usual form), O₂ molecules and orthorhombic S₈.", "The MnO in the mixture lies 37 meV per atom below its usual form, which is in space group Fm-3m (COD 9006658).", "Without a U, the gap in r²SCAN of a compound with moments on an open d shell can be several times too narrow."]}, "run_times": {"relaxation_and_ground_state": ["The learned potential PET-OMat, first guess at the structure, which DFT may not use (16 atoms): 8 s on 4 vCPUs (Intel Xeon).", "r²SCAN single point, 9 runs (16 atoms, spin-polarised): from 11 s to 20 s (both of those: 30 k-points, light settings) on 4 vCPUs (AMD EPYC), summing to 2.4 min.", "r²SCAN single point, 7 runs (spin-polarised): from 8 s (32 atoms, 16 k-points, light settings) to 41 s (32 atoms, 60 k-points) on 16 vCPUs (AMD EPYC), summing to 1.8 min.", "r²SCAN relaxation, 2 runs (spin-polarised, 5 steps): 10 s (16 atoms, 30 k-points) and 32 s (32 atoms, 18 k-points) on 16 vCPUs (AMD EPYC).", "r²SCAN single point with band energies, 3 runs (32 atoms, 60 k-points, spin-polarised): from 32 s (bands at 15 k-points) to 62 s (bands at 47 k-points) on 16 vCPUs (AMD EPYC), summing to 2.4 min.", "Together these used 87 vCPU-minutes."]}}